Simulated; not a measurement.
{"formula": "Ba2Cu5F14", "space_group": "C2/c", "property": "magnetic ground state among collinear orders", "method": {"name": "r²SCAN+U (U = 3 eV on Cu)", "program": "dft", "known_error": "It can choose the wrong order, or give one to a crystal that really has none, and on three antiferromagnets of divalent Cu in our tests, r²SCAN with a U made the strongest coupling 1.3 to 1.9 times the measured one. Its competing phases and elements may have used one too. Put on one zero, their energies agreed within 0.13 meV per atom in nine of ten, but about one magnetic run in fifty ended in another state."}, "notes": ["The moments are spins alone, and a site's is that within a sphere whose radius is about 0.4 of its atom's shortest bond.", "A label such as Cu1 counts that element's sites, in the structure's order.", "In our tests on five chlorides and bromides, the gap in r²SCAN with a U was up to 1.5 eV too narrow. We have tested no fluoride, whose gap may be several eV too narrow."], "caution": "Some of these results are doubtful; see the notes after them.", "structure": {"cell": {"a": 18.14, "b": 6.646, "c": 10.312, "beta": 117.21}, "sites": [["Ba", "8f", 0.1633, 0.1138, 0.1307], ["Cu", "4e", 0, 0.1485, 0.25], ["Cu", "8f", 0.0352, 0.3591, 0.6401], ["Cu", "8f", 0.1744, 0.3824, 0.4912], ["F", "8f", 0.0307, 0.0735, 0.6403], ["F", "8f", 0.0354, 0.3517, 0.1291], ["F", "8f", 0.0771, 0.3735, 0.8859], ["F", "8f", 0.11, 0.1466, 0.3953], ["F", "8f", 0.1417, 0.3397, 0.6438], ["F", "8f", 0.2233, 0.3614, 0.3638], ["F", "8f", 0.25, 0.4191, 0.1049]], "relaxed_in": "r²SCAN+U (U = 3 eV on Cu)", "starting_structure": "a measured one from the Crystallography Open Database"}, "values": {"magnetic_order": "antiferromagnetic", "kind_of_order_is_decided_in_this_method": true, "net_moment_μB_per_formula_unit": 0.0, "site_moments_μB": {"Cu1": [0.8, -0.8], "Cu2": [0.79, -0.79], "Cu3": [0.79, -0.79], "F1": [0.04, -0.04], "F2": [0.03, -0.03], "F3": [0.05, -0.05], "F6": [0.05, -0.05], "F7": [0.06, -0.06]}, "list_of_orders": [{"order": "spins opposed in none of the Cu2–Cu2 pairs at 3.07 Å, all at 3.18 Å, none of the Cu3–Cu3 pairs at 3.19 Å, all of the Cu2–Cu3 pairs at 3.51 Å and all of the Cu1–Cu2 pairs at 3.71 Å", "energy_meV_per_magnetic_atom": -8.7}, {"order": "the ground state's order (spins opposed in none of the Cu2–Cu2 pairs at 3.07 Å, all at 3.18 Å, all of the Cu3–Cu3 pairs at 3.19 Å, all of the Cu2–Cu3 pairs at 3.51 Å and all of the Cu1–Cu2 pairs at 3.71 Å)", "energy_meV_per_magnetic_atom": -8.7}, {"order": "spins opposed in half of the Cu2–Cu2 pairs at 3.07 Å, half at 3.18 Å, half of the Cu3–Cu3 pairs at 3.19 Å, all of the Cu2–Cu3 pairs at 3.51 Å and 3/4 of the Cu1–Cu2 pairs at 3.71 Å", "energy_meV_per_magnetic_atom": -7.3}, {"order": "spins opposed in all of the Cu2–Cu2 pairs at 3.07 Å, all at 3.18 Å, half of the Cu3–Cu3 pairs at 3.19 Å, 3/4 of the Cu2–Cu3 pairs at 3.51 Å and half of the Cu1–Cu2 pairs at 3.71 Å", "energy_meV_per_magnetic_atom": -5.9}, {"order": "parallel spins", "energy_meV_per_magnetic_atom": 0}]}, "ground_state": {"method": "r²SCAN+U", "program": "dft", "energy_above_hull_meV_per_atom": 0}, "notes_on_the_results": {"notes": ["By their coarse meshes of k-points, the list's energies can be several meV off.", "Spins are parallel out to 3.07 Å, and opposed in all of the Cu2–Cu2 pairs at 3.18 Å and in all of the Cu3–Cu3 pairs at 3.19 Å.", "This is the lowest state found from 80 collinear starts. The list's distances and energies, per Cu, are from rougher runs with fewer k-points, on the structure relaxed from parallel spins. With the full k-points, and relaxed only where that promised a gain, this state lies 8.7 meV per Cu below parallel spins. Relaxing this order promised next to no gain, so its structure is the one to which the parallel start relaxed. The list leaves out further states, from −7.0 up.", "The electrons with a U may settle in several states, and this is the lowest that a search found in this cell."]}}